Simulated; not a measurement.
{"formula": "BaDyCuTe3", "space_group": "Cmcm", "property": "relaxed structure and formation energy", "method": {"name": "r²SCAN+rVV10", "program": "our DFT code", "known_error": "On compounds with a large volume per atom in our tests, it missed measured formation enthalpies by 0.06 eV per atom and volumes by 1.7% on average. Its competing phases and elements may have used any of our builds. Put on one zero, their energies agreed within 0.13 meV per atom in nine of ten, but about one magnetic run in fifty ended in another state."}, "notes": ["A learned potential took the relaxation's first steps, and DFT finished it. No distortion of lower symmetry was looked for, except any that an order of spins or orbitals brings, so the crystal may be unstable against one.", "The values with spin–orbit coupling rest on a further run, with no atom moved. All the others leave it out. In our tests on six compounds, our DFT code and VASP differed by 0.01 eV per atom on average in the coupling's effect on the formation energy.", "The hull is built from a list of measured and predicted phases of these elements, in the same method. Most of those were relaxed by a learned potential and then loosely by DFT, which in a few left the potential's cell as it was.", "A label such as Te1 counts that element's sites, in the structure's order.", "The formation energy is relative to bcc Ba, hcp Dy (taken without spin, though weak 5d moments would lower that metal by about 20 meV per atom in r²SCAN with 4f frozen), fcc Cu and trigonal Te.", "Dy is calculated as trivalent, with its 4f electrons held in the core, so their moment and levels are left out. Its PAW file is pslibrary's, regenerated with an added f projector that was set by agreement with VASP.", "Holding 4f in the core leaves false steps in formation energy from one lanthanide to the next. The energy above the hull mostly cancels these steps. A frozen 4f shell overstates the lanthanides' contraction. In our r²SCAN tests against measured cells, insulators' volumes were typically 2% too large with Pr or Nd and 1 to 2% too small with Dy to Tm, against 0.5% too large with Y, La or Lu.", "r²SCAN+rVV10 puts Cu's and Ag's filled d levels too high, so such a compound's gap is typically 0.6 to 1.1 eV too narrow, and can close.", "With spin–orbit coupling a gap in r²SCAN+rVV10 is usually too narrow, so it needn't be nearer the real one than the gap without.", "Its values with spin–orbit coupling are our DFT code's without it, plus the changes that VASP finds in r²SCAN, since our DFT code can't add it with our PAW files that hold 4f electrons in the core."], "caution": "Some of these results are doubtful; see the notes after them.", "structure": {"cell": {"a": 4.401, "b": 14.794, "c": 11.325}, "sites": [["Ba", "4c", 0, 0.2507, 0.25], ["Dy", "4a", 0, 0, 0], ["Cu", "4c", 0, 0.5331, 0.25], ["Te", "4c", 0, 0.9305, 0.25], ["Te", "8f", 0, 0.3628, 0.5609]], "relaxed_in": "r²SCAN+rVV10", "before_relaxation": {"source": "a calculated one from the Materials Project", "space_group": "Cmcm", "cell": {"a": 4.439, "b": 14.998, "c": 11.435}, "sites": [["Ba", "4c", 0, 0.2493, 0.25], ["Dy", "4a", 0, 0, 0], ["Cu", "4c", 0, 0.5321, 0.25], ["Te", "4c", 0, 0.9296, 0.25], ["Te", "8f", 0, 0.3639, 0.5612]]}}, "values": {"formation_energy_eV_per_atom": -1.479, "energy_above_hull_meV_per_atom": 0, "band_gap_eV": 0.71, "gap_is_direct": false, "least_direct_gap_eV": 1.04, "density_g_per_cm3": 6.72, "volume_Å3_per_atom": 30.72, "magnetic_order_without_4f_moments": "none", "formation_energy_with_spin_orbit_eV_per_atom": -1.465, "band_gap_with_spin_orbit_eV": 0.51, "least_direct_gap_with_spin_orbit_eV": 0.87, "dimensions_of_bonding": 3, "is_polar": false, "nearest_neighbours_Å": {"Cu–Te": 2.64, "Dy–Te": 3.01, "Ba–Te": 3.45}, "neighbours": {"Ba": "8 Te (2 at 3.45, 4 at 3.50 and 2 at 3.89 Å) and 2 Cu at 3.90 Å", "Dy": "6 Te (2 at 3.01 and 4 at 3.07 Å) [DyTe₆ octahedron]", "Cu": "4 Te (2 at 2.64 and 2 at 2.67 Å) [CuTe₄ tetrahedron]", "Te1": "2 Cu at 2.67 Å (111° apart), 2 Dy at 3.01 Å and 2 Ba at 3.45 Å", "Te2": "1 Cu at 2.64 Å, 2 Dy at 3.07 Å and 3 Ba (2 at 3.50 and 1 at 3.89 Å)"}, "shortest_distances_of_other_pairs_Å": {"Dy–Cu": 3.62}, "lowest_mixture_of_other_formulas": [{"formula": "BaDy2Te4", "space_group": "Pnma", "share_of_atoms": 0.583, "formation_energy_eV_per_atom": -1.84, "structure_is_from": "the Materials Project"}, {"formula": "Cu7Te4", "space_group": "P-3m1", "share_of_atoms": 0.229, "formation_energy_eV_per_atom": -0.071, "structure_is_from": "OQMD"}, {"formula": "BaTe", "space_group": "Fm-3m", "share_of_atoms": 0.167, "formation_energy_eV_per_atom": -2.114, "structure_is_from": "the Materials Project"}, {"formula": "Cu", "share_of_atoms": 0.021}], "energy_above_that_mixture_meV_per_atom": -37}, "notes_on_the_results": {"notes": ["Through its 8 Te, Ba shares faces with 2 Ba, edges with 4 Ba, 6 Dy and 3 Cu, and corners with 4 Dy and 4 Cu. Through its 6 Te, Dy shares edges with 6 Ba, 2 Dy and 4 Cu, and corners with 4 Ba and 2 Dy (Dy–Te–Dy 140°). Through its 4 Te, Cu shares edges with 3 Ba and 4 Dy, and corners with 4 Ba and 2 Cu (Cu–Te–Cu 111°).", "Another structure of this formula, one built by analogy with a form of BaLaCuTe₃, in space group Pnma, lies 1 meV per atom above the crystal, which counts as a tie, and has nearly the same volume.", "The relaxed crystal is itself among the listed phases, one from the Materials Project, and the Materials Project or the COD lists a sample in its space group.", "No moments survive from a start with parallel spins.", "The band gap is indirect, from Γ to the zone-boundary point k = (0, 1, 0). The least direct gap lies at the zone-boundary point k = (0, 1, 0). Here k is in the reciprocal axes of the conventional cell.", "In VASP's r²SCAN, the gap with spin–orbit coupling is 0.54 eV, against 0.75 eV without it. Its band edges weren't searched for again with spin–orbit coupling, so its gap with that may be too wide."]}, "run_times": {"relaxation_and_ground_state": ["Our DFT code, r²SCAN+rVV10 single point (12 atoms, 24 k-points, spin-polarised): 5 s on 16 vCPUs (AMD EPYC).", "Our DFT code, r²SCAN+rVV10 single point, 2 runs (12 atoms): 16 s (120 k-points) and 18 s (160 k-points) on 4 vCPUs.", "Our DFT code, r²SCAN+rVV10 relaxation (12 atoms, 81 k-points, 5 steps): 17 s on 4 vCPUs (AMD EPYC 9R45).", "Our DFT code, r²SCAN+rVV10 single point with band energies, 2 runs (12 atoms, 80 k-points): 16 s (bands at 17 k-points) and 36 s (bands at 82 k-points) on 4 vCPUs."]}}